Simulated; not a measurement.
{"formula": "PtP2O6", "space_group": "Pmna", "property": "Seebeck coefficient against doping and temperature", "of": {"carriers": "holes"}, "method": {"name": "Boltzmann equation at a constant relaxation time, on HSE06's bands with spin–orbit coupling, as our own script fitted them to its levels and r²SCAN's", "program": "The DFT code and BoltzTraP2 26.3.1", "known_error": "In our only tests with gaps over 1 eV in r²SCAN, on three oxides and TiCoSb, whose gaps reach 2.2 eV, it fell short of all 14 measured coefficients, typically by a third. Our checks add no k-points between the lines that a note describes, so a value can occasionally be off by several times what they show, above all where many bands cross near an edge, as in a supercell."}, "notes": ["Each mass is that of one parabolic band with as many holes and the same conductivity or Seebeck coefficient.", "While one sign of carrier conducts, the coefficient depends on how the relaxation time changes with energy, and not on its length. The second set of values has scattering in proportion to the density of states, which in doped crystals missed measurements by more, nearly always falling short, and sometimes had the wrong sign.", "Doping only moves the Fermi level in the static crystal's bands, which is crude at 10²¹ per cm³. Phonon drag and polarons are left out, and whether the crystal can be so doped or so heated isn't calculated.", "The remaining notes are on the crystal's structure and ground state.", "In our tests on compounds of Rh, Ir, Pd, Pt or Au with oxygen or a halogen, the gap in r²SCAN was typically 30 to 50% narrower than HSE06's, which may itself be too wide.", "With spin–orbit coupling a gap in r²SCAN is usually too narrow, so it needn't be nearer the real one than the gap without."], "caution": "Some of these results are doubtful; see the notes after them.", "structure": {"cell": {"a": 12.47, "b": 4.584, "c": 4.286}, "sites": [["Pt", "2a", 0, 0, 0], ["P", "4f", 0.1723, 0.5, 0], ["O", "4g", 0.25, 0.3531, 0.25], ["O", "8i", 0.114, 0.264, 0.8277]], "relaxed_in": "r²SCAN", "starting_structure": "a guess, made by putting other elements into another crystal's structure, and relaxing or resizing it with learned potentials"}, "values": {"net_doping_per_cm3": [1e+18, 1e+19, 1e+20, 1e+21], "seebeck_coefficient_microvolt_per_K": {"300 K": [757, 559, 360, 162], "600 K": [805, 606, 408, 208], "900 K": [828, 630, 431, 231]}, "seebeck_coefficient_with_scattering_by_density_of_states_microvolt_per_K": {"300 K": [743, 544, 346, 150], "600 K": [795, 596, 398, 199], "900 K": [822, 623, 424, 225]}, "seebeck_coefficient_by_axis_microvolt_per_K": {"a": {"300 K": [null, null, null, null], "600 K": [null, null, null, null], "900 K": [null, null, null, null]}, "b": {"300 K": [747, 548, 350, 150], "600 K": [805, 607, 409, 211], "900 K": [838, 640, 441, 243]}, "c": {"300 K": [765, 567, 368, 171], "600 K": [804, 605, 406, 205], "900 K": [820, 622, 423, 222]}}, "conductivity_over_relaxation_time_1e18_per_ohm_m_s": {"300 K": [0.0055, 0.055, 0.55, 5.2], "600 K": [0.0042, 0.042, 0.42, 4.0], "900 K": [0.0033, 0.033, 0.33, 3.1]}, "conductivity_over_relaxation_time_by_axis_1e18_per_ohm_m_s": {"a": {"300 K": [null, null, null, null], "600 K": [null, null, null, null], "900 K": [null, null, null, null]}, "b": {"300 K": [0.0072, 0.072, 0.71, 6.5], "600 K": [0.0052, 0.052, 0.52, 4.8], "900 K": [0.0042, 0.042, 0.42, 4.0]}, "c": {"300 K": [0.0093, 0.093, 0.93, 9.0], "600 K": [0.0074, 0.074, 0.73, 7.0], "900 K": [0.0056, 0.056, 0.56, 5.3]}}, "fermi_level_below_the_valence_band_top_eV": {"300 K": [-0.18, -0.12, -0.06, 0.01], "600 K": [-0.4, -0.28, -0.16, -0.03], "900 K": [-0.63, -0.45, -0.27, -0.09]}, "conductivity_mass_in_electron_masses": {"300 K": [5.1, 5.1, 5.1, 5.5], "600 K": [6.7, 6.7, 6.7, 7.1], "900 K": [8.5, 8.5, 8.6, 9.1]}, "seebeck_mass_in_electron_masses": {"300 K": [7.7, 7.7, 7.6, 6.8], "600 K": [5.6, 5.6, 5.5, 5.1], "900 K": [4.5, 4.5, 4.4, 4.2]}, "highest_power_factor_over_relaxation_time_1e10_W_per_m_K2_s": {"300 K": 14, "600 K": 17, "900 K": 17}, "doping_at_that_power_factor_per_cm3": {"300 K": 8e+20, "600 K": 1e+21, "900 K": 1e+21}, "seebeck_coefficient_at_that_power_factor_microvolt_per_K": {"300 K": 182, "600 K": 208, "900 K": 231}, "gap_of_these_bands_eV": 4.21}, "ground_state": {"method": "r²SCAN", "program": "dft", "energy_above_hull_meV_per_atom": 0, "magnetic_order": "none"}, "notes_on_the_results": {"notes": ["The holes are so heavy that they may hop rather than move in bands, which the calculation assumes.", "The bands are r²SCAN's, corrected by a fit to HSE06's own levels at 38 k-points. Near the edges the fit misses a point that is left out of it by about 2 meV, on average.", "The bands have a gap of 4.21 eV, against a gap of 2.68 eV in r²SCAN with spin–orbit coupling.", "The sums count the calculated bands' states within 1.2 eV of the band edges, with BoltzTraP2's limit on the Fermi function's argument (fd._FD_XMAX) set to 60. For the second set, our script finds the mean squared velocity at each energy in bins of 0.005 meV, on up to eight randomly shifted k-meshes.", "BoltzTraP2 interpolated the bands from 567 k-points that symmetry leaves distinct, and misses further points near the edges by about 1 meV. The crystal's lattice planes lie up to 12.5 Å apart, so each k-point near a band edge was put on a line of 16 across the zone, at right angles to those planes. As a check, the sums were repeated with lines of half as many, and with a Fourier series that is smoother from one line to the next, each time with other random shifts. That changes the given tables of Seebeck coefficients and conductivities by 4% or less, with a coefficient's size taken as at least 86 μV/K and at most 500. The values along an axis are null wherever it conducts under 2% as well as the best, since the fit's errors of a few meV can exceed the bands' own dispersion along it.", "The values without an axis are for grains of all orientations side by side. It can conduct under 5% as well along a as it does at best, so the coefficient there is of little use.", "The highest power factor is sought among the dopings of 10¹⁷ to 10²¹ per cm³ that give the coefficient the carriers' own sign, and leave the Fermi level within 0.5 eV of the gap. At 600 and 900 K it is still rising at one of those limits."]}, "run_times": {"this_property": ["r²SCAN+SOC single point with band energies, 4 runs (18 atoms, 40 k-points): from 11 s (bands at 44 k-points) to 29 s (bands at 81 k-points) on 16 vCPUs (AMD EPYC), summing to 79 s.", "Gaussian-process model of a hybrid's correction to the bands, 3 runs: 1 s each on 4 vCPUs (AMD EPYC), summing to 3 s.", "HSE06+SOC single point with band energies, 2 runs (18 atoms, 18 k-points, light settings): 68 s (bands at 12 k-points) and 82 s (bands at 18 k-points) on 16 vCPUs (AMD EPYC).", "r²SCAN+SOC single point with band energies, 4 runs (18 atoms, 40 k-points): from 27 s (bands at 116 k-points) to 48 s (bands at 115 k-points) on 16 vCPUs (Intel Xeon), summing to 2.4 min.", "BoltzTraP2, band interpolation and Boltzmann transport, 3 runs (18 atoms, 8 bands): from 9 s (315 irreducible k-points) to 17 s (567 irreducible k-points) on 4 vCPUs (AMD EPYC), summing to 41 s.", "Together these used 1.7 vCPU-hours."]}}